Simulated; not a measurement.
{"formula": "C14H13AgClN5O4", "space_group": "P2_1/m", "property": "electric field gradients and quadrupole couplings", "method": {"name": "r²SCAN+rVV10", "program": "dft", "known_error": "In our tests on 74 crystals, 83 quadrupole couplings of various elements lay typically 10% from the measured ones, and within 25% four times in five, though small ones can be far off."}, "notes": ["The gradients are for atoms at rest. Vzz is the tensor's principal value of largest size. A coupling is the size of eQVzz/h, for the isotope's tabulated quadrupole moment Q (Stone, IAEA, INDC(NDS)-0833, 2021). A site's number counts its element's sites in the structure's order.", "Our tests had no ²H, and no ¹⁴N in a molecule. Where water or a CH₃, NH₃ or NH₄ group turns, a measured coupling is an average, and can be far smaller.", "The remaining notes are on the crystal's structure and ground state.", "r²SCAN+rVV10 puts Cu's and Ag's filled d levels too high, so such a compound's gap is typically 0.6 to 1.1 eV too narrow, and can close."], "caution": "Some of these results are doubtful; see the notes after them.", "values": {"sites": {"Ag": {"Vzz_1e21_V_per_m2": -23.6, "asymmetry": 0.4}, "C1": {"Vzz_1e21_V_per_m2": 2.15, "asymmetry": 0.11}, "C2": {"Vzz_1e21_V_per_m2": -3.99, "asymmetry": 0.01}, "C3": {"Vzz_1e21_V_per_m2": 3.67, "asymmetry": 0.12}, "C4": {"Vzz_1e21_V_per_m2": 3.22, "asymmetry": 0.89}, "C5": {"Vzz_1e21_V_per_m2": 3.47, "asymmetry": 0.27}, "C6": {"Vzz_1e21_V_per_m2": 3.25, "asymmetry": 0.94}, "C7": {"Vzz_1e21_V_per_m2": 3.16, "asymmetry": 0.14}, "C8": {"Vzz_1e21_V_per_m2": 3.22, "asymmetry": 0.08}, "O1": {"Vzz_1e21_V_per_m2": 19.4, "asymmetry": 0.01, "isotope": "17O", "quadrupole_coupling_size_MHz": 12.0, "highest_NQR_line_MHz": 3.61}, "O2": {"Vzz_1e21_V_per_m2": 19.6, "asymmetry": 0.01, "isotope": "17O", "quadrupole_coupling_size_MHz": 12.1, "highest_NQR_line_MHz": 3.64}, "O3": {"Vzz_1e21_V_per_m2": 19.7, "asymmetry": 0.03, "isotope": "17O", "quadrupole_coupling_size_MHz": 12.2, "highest_NQR_line_MHz": 3.67}, "N1": {"Vzz_1e21_V_per_m2": -7.83, "asymmetry": 0.02, "isotope": "14N", "quadrupole_coupling_size_MHz": 3.87, "highest_NQR_line_MHz": 2.92}, "N2": {"Vzz_1e21_V_per_m2": -10.4, "asymmetry": 0.05, "isotope": "14N", "quadrupole_coupling_size_MHz": 5.12, "highest_NQR_line_MHz": 3.91}, "N3": {"Vzz_1e21_V_per_m2": -6.07, "asymmetry": 0.21, "isotope": "14N", "quadrupole_coupling_size_MHz": 3.0, "highest_NQR_line_MHz": 2.41}, "H1": {"Vzz_1e21_V_per_m2": 2.74, "asymmetry": 0.03, "isotope": "2H", "quadrupole_coupling_size_MHz": 0.189, "highest_NQR_line_MHz": 0.143}, "H2": {"Vzz_1e21_V_per_m2": 2.68, "asymmetry": 0.06, "isotope": "2H", "quadrupole_coupling_size_MHz": 0.185, "highest_NQR_line_MHz": 0.142}, "H3": {"Vzz_1e21_V_per_m2": 2.74, "asymmetry": 0.05, "isotope": "2H", "quadrupole_coupling_size_MHz": 0.189, "highest_NQR_line_MHz": 0.144}, "H4": {"Vzz_1e21_V_per_m2": 2.77, "asymmetry": 0.08, "isotope": "2H", "quadrupole_coupling_size_MHz": 0.191, "highest_NQR_line_MHz": 0.147}, "H5": {"Vzz_1e21_V_per_m2": 2.76, "asymmetry": 0.07, "isotope": "2H", "quadrupole_coupling_size_MHz": 0.19, "highest_NQR_line_MHz": 0.146}, "H6": {"Vzz_1e21_V_per_m2": 2.88, "asymmetry": 0.04, "isotope": "2H", "quadrupole_coupling_size_MHz": 0.199, "highest_NQR_line_MHz": 0.152}, "H7": {"Vzz_1e21_V_per_m2": 2.84, "asymmetry": 0.07, "isotope": "2H", "quadrupole_coupling_size_MHz": 0.196, "highest_NQR_line_MHz": 0.15}, "Cl": {"Vzz_1e21_V_per_m2": -0.35, "asymmetry": 0.42, "Vzz_axis": "along a (towards a neighbouring O)", "isotope": "35Cl", "quadrupole_coupling_size_MHz": 0.698, "highest_NQR_line_MHz": 0.359}}}, "structure": {"cell": {"a": 6.054, "b": 15.457, "c": 8.422, "beta": 98.04}, "sites": [["Ag", "2a", 0, 0, 0], ["C", "2e", 0.1281, 0.25, 0.4596], ["C", "2e", 0.8871, 0.25, 0.4407], ["C", "4f", 0.1735, 0.545, 0.3867], ["C", "4f", 0.3579, 0.09, 0.8417], ["C", "4f", 0.364, 0.5301, 0.3031], ["C", "4f", 0.3664, 0.558, 0.8033], ["C", "4f", 0.4532, 0.0517, 0.28], ["C", "4f", 0.4636, 0.6019, 0.2418], ["O", "2e", 0.6951, 0.25, 0.0111], ["O", "2e", 0.968, 0.25, 0.8347], ["O", "4f", 0.0343, 0.1735, 0.0811], ["N", "2e", 0.6946, 0.25, 0.4288], ["N", "4f", 0.0888, 0.0152, 0.4643], ["N", "4f", 0.2739, 0.0114, 0.8647], ["H", "2e", 0.1841, 0.25, 0.342], ["H", "4f", 0.1056, 0.6105, 0.3825], ["H", "4f", 0.192, 0.1921, 0.5249], ["H", "4f", 0.2801, 0.1441, 0.8936], ["H", "4f", 0.2933, 0.6202, 0.8236], ["H", "4f", 0.3826, 0.1095, 0.3247], ["H", "4f", 0.3992, 0.6663, 0.257], ["Cl", "2e", 0.9315, 0.25, 1.0016]], "relaxed_in": "r²SCAN+rVV10", "starting_structure": "a measured one from the Crystallography Open Database"}, "ground_state": {"method": "r²SCAN+rVV10", "program": "dft", "energy_above_hull_meV_per_atom": 510, "magnetic_order": "none"}, "notes_on_the_results": {"notes": ["By Löwdin's projections, Cl's p orbital along the axis of Vzz holds 1.01 electrons, and the two across it 1.01 each on average. These counts move charge from anions to cations, so they compare only between sites with like neighbours, and to about 0.03 electron. In our tests an imbalance of under 0.2 electron followed the gradient poorly.", "Where the asymmetry is near 1, Vzz's sign and axis say little.", "The remaining notes are on the crystal's structure and ground state.", "Its volume ends 5% smaller than in the measured structure from which it began. The calculation leaves out thermal and zero-point expansion."]}, "run_times": {"this_property": ["r²SCAN+rVV10 single point with electric field gradients (76 atoms, 48 k-points): 37 s on 16 vCPUs (AMD EPYC).", "r²SCAN+rVV10 single point (76 atoms, 48 k-points): 57 s on 16 vCPUs (AMD EPYC).", "Together these used 25 vCPU-minutes."]}}